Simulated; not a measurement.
{"formula": "ZrN2I4", "space_group": "P-1", "property": "band gap", "method": {"name": "HSE06, without phonons or spin–orbit coupling, but for the values that name the coupling", "program": "dft", "known_error": "In our tests on 150 semiconductors to which it gave 1 to 4 eV, HSE06 missed the measured gap by 0.3 eV on average, and was up to about 1 eV too narrow in ionic ones."}, "notes": ["The change that spin–orbit coupling makes to the gap is from HSE06 made self-consistent with it.", "In our tests on 16 gaps under 4 eV, HSE06 with the coupling was 0.2 eV narrower than measured on average, and it can be 1 eV narrower in an ionic crystal.", "Coordinates of k are in the reciprocal axes of the conventional cell."], "caution": "The crystal's structure or ground state is in some doubt; see the notes after the results.", "structure": {"cell": {"a": 4.132, "b": 6.667, "c": 9.609, "alpha": 111.51, "beta": 89.9, "gamma": 90.4}, "sites": [["Zr", "1a", 0, 0, 0], ["N", "2i", 0.1069, 0.0508, 0.504], ["I", "2i", 0.0022, 0.3716, 0.2551], ["I", "2i", 0.5023, 0.1842, 0.8676]], "relaxed_in": "r²SCAN+rVV10", "starting_structure": "a calculated one from the Alexandria database"}, "values": {"band_gap_eV": 1.12, "gap_type": "direct", "valence_top_at": "zone-boundary point k = (0, 0, 0.5)", "conduction_bottom_at": "zone-boundary point k = (0, 0, 0.5)", "least_direct_gap_eV": 1.12, "band_gap_with_spin_orbit_eV": 0.91, "least_direct_gap_with_spin_orbit_eV": 0.91}, "ground_state": {"method": "r²SCAN+rVV10", "program": "dft", "energy_above_hull_meV_per_atom": 53, "band_gap_eV": 0.63, "band_gap_with_spin_orbit_eV": 0.46, "magnetic_order": "none"}, "notes_on_the_results": {"notes": ["The conduction bands are as low at Γ, to within 0.01 eV.", "The remaining notes are on the crystal's structure and ground state.", "The crystal's relaxation moved far from the starting structure."]}, "run_times": {"this_property": ["HSE06 single point with band energies (7 atoms, 72 k-points, bands at 3 k-points): 27 s on 16 vCPUs (Intel Xeon).", "HSE06 single point (7 atoms, 24 k-points): 15 s on 16 vCPUs (Intel Xeon).", "HSE06+SOC single point (7 atoms, 24 k-points): 1.7 min on 16 vCPUs (Intel Xeon).", "Together these used 38 vCPU-minutes."]}}